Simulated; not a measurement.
{"formula": "BiOTeSe2", "space_group": "P4/nmm", "property": "orbital make-up of the electronic states", "method": {"name": "r²SCAN, with Löwdin's projections of the states", "program": "our DFT code", "known_error": "In our tests on 61 crystals, our DFT code and VASP agreed within 0.05 eV on a centre and 1 point on a share nine times in ten, but another choice of orbitals often changes a share by 10 to 60% of itself, and typically moves a centre by 0.1 eV, or by 0.3 for an early metal's d and 0.7 for a metal's p."}, "notes": ["Our DFT code projects the states on free atoms' orbitals, made orthogonal by Löwdin's method, and our own script averages over energy, so counts and shares are approximate.", "A shell's centre is the mean energy of the middle 80% of its filled states, over all its element's atoms, and its marks are the means around their 10% and 90% points. Its count includes its share of the bonds, so a formally empty shell has one too.", "What a shell has below the lowest energy that is counted, as in the 2s bands of N, O and F, is left out, so its count can be short.", "Energies are from the Fermi level, and states are counted down to −12 eV, or −17 for Bi 6s and Te 5s. A shell may have gaps between its marks, so its centre is a mean and needn't be a level. Weight in a distant band can pull a mark far out, and the centre too.", "Densities of states are of both spins, and are converged to about 5%, except beside narrow peaks and in dips. Those at the Fermi level are averaged over about 0.1 eV, so beside a steep edge they take in its tail.", "The rest of the states lies in shells that aren't named, such as most elements' outer s, or in no orbital, as between the atoms.", "These states are calculated without spin–orbit coupling, which would split Bi 6p, Se 4p and Te 5p."], "values": {"filled_shells": {"Bi 6s": {"electrons_per_atom": 1.9, "centre_eV": -10.39, "lower_mark_eV": -11.9, "upper_mark_eV": -3.2}, "Bi 6p": {"electrons_per_atom": 1.5, "centre_eV": -4.81, "lower_mark_eV": -6.5, "upper_mark_eV": -2.6}, "O 2p": {"electrons_per_atom": 5.0, "centre_eV": -4.31, "lower_mark_eV": -7.3, "upper_mark_eV": -2.4}, "Te 5s": {"electrons_per_atom": 1.9, "centre_eV": -12.0, "lower_mark_eV": -15.0, "upper_mark_eV": -5.7}, "Te 5p": {"electrons_per_atom": 3.2, "centre_eV": -4.15, "lower_mark_eV": -6.2, "upper_mark_eV": -0.9}, "Se 4p": {"electrons_per_atom": 4.4, "centre_eV": -3.0, "lower_mark_eV": -6.1, "upper_mark_eV": -1.3}}, "states_at_the_fermi_level_per_eV_per_atom": 0.14, "mean_states_per_eV_per_atom_in_ranges_from_the_fermi_level": {"−1.5 to 0 eV": 0.25, "−0.3 to 0 eV": 0.16, "0 to 0.3 eV": 0.15, "0 to 1.5 eV": 0.27}, "shares_at_the_fermi_level_percent": {"Te 5p": 45, "Se 4p": 41, "Te 5s": 3, "Bi 6p": 2, "O 2p": 1, "Bi 6s": 1, "the rest": 6}, "states_at_the_fermi_level_per_eV_per_atom_of_its_element": {"Bi 6s": 0.005, "Bi 6p": 0.015, "O 2p": 0.01, "Te 5s": 0.023, "Te 5p": 0.33, "Se 4p": 0.15}}, "structure": {"origin_choice": 2, "cell": {"a": 4.075, "c": 13.865}, "sites": [["Bi", "2c", 0.25, 0.25, 0.0877], ["O", "2a", 0.75, 0.25, 0], ["Te", "2c", 0.25, 0.25, 0.6232], ["Se", "2c", 0.25, 0.25, 0.3887], ["Se", "2c", 0.25, 0.25, 0.8082]], "relaxed_in": "r²SCAN", "starting_structure": "a calculated one from the Alexandria database"}, "ground_state": {"method": "r²SCAN", "program": "our DFT code", "energy_above_hull_meV_per_atom": 38, "magnetic_order": "none"}, "notes_on_the_results": {"notes": ["Within 1.5 eV of the Fermi level the density of states, per eV and atom and averaged over about 0.1 eV, is highest (0.87) at the lower end of that range. Within 1.5 eV of the Fermi level it is lowest (0.016) at −1.05 eV."]}, "run_times": {"this_property": ["Our DFT code, r²SCAN single point with density of states (10 atoms, 243 k-points, 1,280-point k-mesh for the density of states): 15 s on 16 vCPUs (AMD EPYC)."]}}